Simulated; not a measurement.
{"series": "The ions of MoO(Me-amd)ₙ, in the gas", "what_changes": "the number of Me-amd ligands, n", "about": "These values are gathered from the members' own records, and the series may have further members that aren't given here. A pair of members is compared in the methods that have both. The methods disagree on it if two put it in opposite orders, each by more than any stated margin, and it's otherwise too close to tell if one is within that margin. Signs are counted likewise. A percentage is null where the mean size is within the margin. Agreement between methods doesn't show that they're right.", "quantities": [{"quantity": "the vertical ionisation energy, in eV", "methods_and_checks": ["Single points in PySCF, in a triple-zeta basis with diffuse functions (quadruple zeta for CCSD(T)), on ωB97X-D3(BJ) structures, with a shared spin–orbit shift and, unless the value is vertical, zero-point energy. A member may never have been made. The check that follows covers only the members that are marked as within it. On 24 measured vertical ionisation energies of transition metals' compounds (d⁰ and d¹⁰ halides and oxides, metallocenes and two carbonyls), ωB97M-V is off by a mean of 0.22 eV (2.3%), which passes the limit of 5% that was set beforehand, as do its trends."], "members": [{"member": "MoO", "note": "In the reference determinant of B2GP-PLYP-D3(BJ), MoO⁺ at the neutral's structure is a mixture of spins (⟨S²⟩ is 4.06, against 3.75 for a pure quartet), which makes B2GP-PLYP-D3(BJ) less sure.", "ωB97M-V": 7.65, "PBE0-D3(BJ)": 7.73, "r²SCAN-D4": 7.72, "B2GP-PLYP-D3(BJ)": 7.6, "CCSD(T)": 7.46}, {"member": "MoO(Me-amd)", "ωB97M-V": 6.6, "PBE0-D3(BJ)": 6.64, "r²SCAN-D4": 6.69, "B2GP-PLYP-D3(BJ)": 6.51, "CCSD(T)": 6.64}, {"member": "MoO(Me-amd)2", "ωB97M-V": 5.94, "PBE0-D3(BJ)": 5.69, "r²SCAN-D4": 5.54, "B2GP-PLYP-D3(BJ)": 5.65}], "agreement": {"margin": 0.05, "all methods": {"on_each_member's_sign": {"agree": 3, "disagree": 0}, "on_each_pair's_order": {"agree": 3, "disagree": 0}}, "PBE0-D3(BJ) against ωB97M-V": {"on_each_member's_sign": {"agree": 3, "disagree": 0}, "on_each_pair's_order": {"agree": 3, "disagree": 0}, "mean_difference": -0.0433, "mean_absolute_difference_as_percent_of_the_mean_size": 1.8, "mean_absolute_difference_in_changes_between_members_as_percent_of_their_mean_size": 19.3}, "r²SCAN-D4 against ωB97M-V": {"on_each_member's_sign": {"agree": 3, "disagree": 0}, "on_each_pair's_order": {"agree": 3, "disagree": 0}, "mean_difference": -0.08, "mean_absolute_difference_as_percent_of_the_mean_size": 2.8, "mean_absolute_difference_in_changes_between_members_as_percent_of_their_mean_size": 28.7}, "B2GP-PLYP-D3(BJ) against ωB97M-V": {"on_each_member's_sign": {"agree": 3, "disagree": 0}, "on_each_pair's_order": {"agree": 3, "disagree": 0}, "mean_difference": -0.143, "mean_absolute_difference_as_percent_of_the_mean_size": 2.1, "mean_absolute_difference_in_changes_between_members_as_percent_of_their_mean_size": 14.0}, "CCSD(T) against ωB97M-V": {"on_each_member's_sign": {"agree": 2, "disagree": 0}, "on_each_pair's_order": {"agree": 1, "disagree": 0}, "mean_difference": -0.075, "mean_absolute_difference_as_percent_of_the_mean_size": 1.6, "mean_absolute_difference_in_changes_between_members_as_percent_of_their_mean_size": 21.9}}}, {"quantity": "the adiabatic ionisation energy, in eV", "methods_and_checks": ["Single points in PySCF, in a triple-zeta basis with diffuse functions (quadruple zeta for CCSD(T)), on ωB97X-D3(BJ) structures, with a shared spin–orbit shift and, unless the value is vertical, zero-point energy. A member may never have been made. Each ion has the lowest form that any start reached. Other isomers weren't searched for, and may lie lower. The check that follows covers only the members that are marked as within it. On 23 measured adiabatic ionisation energies of transition metals' compounds (small oxides, carbonyls, Cp compounds and three monofluorides), ωB97M-V is off by a mean of 0.22 eV (2.9%), which passes the limit of 5% that was set beforehand, as do its trends."], "members": [{"member": "MoO", "note": "It's within the check. The methods disagree on the spin of MoO⁺: the doublet is lower in ωB97M-V, by up to 0.10 eV. The relaxed MoO⁺ is taken as the quartet in every method.", "ωB97M-V": 7.53, "PBE0-D3(BJ)": 7.63, "r²SCAN-D4": 7.67, "B2GP-PLYP-D3(BJ)": 7.39, "CCSD(T)": 7.41}, {"member": "MoO(Me-amd)", "ωB97M-V": 6.23, "PBE0-D3(BJ)": 6.38, "r²SCAN-D4": 6.46, "B2GP-PLYP-D3(BJ)": 6.16, "CCSD(T)": 6.31}, {"member": "MoO(Me-amd)2", "ωB97M-V": 5.76, "PBE0-D3(BJ)": 5.5, "r²SCAN-D4": 5.4, "B2GP-PLYP-D3(BJ)": 5.52}], "agreement": {"margin": 0.05, "all methods": {"on_each_member's_sign": {"agree": 3, "disagree": 0}, "on_each_pair's_order": {"agree": 3, "disagree": 0}}, "PBE0-D3(BJ) against ωB97M-V": {"on_each_member's_sign": {"agree": 3, "disagree": 0}, "on_each_pair's_order": {"agree": 3, "disagree": 0}, "mean_difference": -0.00333, "mean_absolute_difference_as_percent_of_the_mean_size": 2.6, "mean_absolute_difference_in_changes_between_members_as_percent_of_their_mean_size": 23.2}, "r²SCAN-D4 against ωB97M-V": {"on_each_member's_sign": {"agree": 3, "disagree": 0}, "on_each_pair's_order": {"agree": 3, "disagree": 0}, "mean_difference": 0.00333, "mean_absolute_difference_as_percent_of_the_mean_size": 3.7, "mean_absolute_difference_in_changes_between_members_as_percent_of_their_mean_size": 33.3}, "B2GP-PLYP-D3(BJ) against ωB97M-V": {"on_each_member's_sign": {"agree": 3, "disagree": 0}, "on_each_pair's_order": {"agree": 3, "disagree": 0}, "mean_difference": -0.15, "mean_absolute_difference_as_percent_of_the_mean_size": 2.3, "mean_absolute_difference_in_changes_between_members_as_percent_of_their_mean_size": 9.6}, "CCSD(T) against ωB97M-V": {"on_each_member's_sign": {"agree": 2, "disagree": 0}, "on_each_pair's_order": {"agree": 1, "disagree": 0}, "mean_difference": -0.02, "mean_absolute_difference_as_percent_of_the_mean_size": 1.5, "mean_absolute_difference_in_changes_between_members_as_percent_of_their_mean_size": 15.4}}}, {"quantity": "the adiabatic electron affinity, in eV", "methods_and_checks": ["Single points in PySCF, in a triple-zeta basis with diffuse functions (quadruple zeta for CCSD(T)), on ωB97X-D3(BJ) structures, with a shared spin–orbit shift and, unless the value is vertical, zero-point energy. A member may never have been made. Each ion has the lowest form that any start reached. Other isomers weren't searched for, and may lie lower. The check that follows covers only the members that are marked as within it. On 36 measured adiabatic electron affinities of transition metals' compounds (mostly oxides and carbonyls, with only two halides), ωB97M-V is off by a mean of 0.20 eV (9.8%), which passes the limit of 12% that was set beforehand, as do its trends."], "members": [{"member": "MoO", "note": "It's within the check. The methods disagree on the spin of MoO⁻: the sextet is lower in PBE0-D3(BJ) and r²SCAN-D4, by up to 0.23 eV. The relaxed MoO⁻ is taken as the quartet in every method.", "ωB97M-V": 1.18, "PBE0-D3(BJ)": 0.92, "r²SCAN-D4": 0.88, "B2GP-PLYP-D3(BJ)": 1.05, "CCSD(T)": 1.24}, {"member": "MoO(Me-amd)", "note": "The methods disagree on the spin of MoO(Me-amd)⁻: the singlet is lower in r²SCAN-D4 and B2GP-PLYP-D3(BJ), by up to 0.22 eV. The relaxed MoO(Me-amd)⁻ is taken as the triplet in every method. In the reference determinant of CCSD(T), MoO(Me-amd)⁻ is a mixture of spins (⟨S²⟩ is 2.45, against 2.00 for a pure triplet), which makes CCSD(T) and B2GP-PLYP-D3(BJ) less sure.", "ωB97M-V": 0.33, "PBE0-D3(BJ)": 0.23, "r²SCAN-D4": 0.25, "B2GP-PLYP-D3(BJ)": 0.18, "CCSD(T)": 0.37}, {"member": "MoO(Me-amd)2", "note": "In ωB97M-V the anion lies above the neutral and a free electron, so it's at best metastable. ", "ωB97M-V": -0.66, "PBE0-D3(BJ)": -0.5, "r²SCAN-D4": -0.33, "B2GP-PLYP-D3(BJ)": -0.63}], "agreement": {"margin": 0.05, "all methods": {"on_each_member's_sign": {"agree": 3, "disagree": 0}, "on_each_pair's_order": {"agree": 3, "disagree": 0}}, "PBE0-D3(BJ) against ωB97M-V": {"on_each_member's_sign": {"agree": 3, "disagree": 0}, "on_each_pair's_order": {"agree": 3, "disagree": 0}, "mean_difference": -0.0667, "mean_absolute_difference_as_percent_of_the_mean_size": 24.0, "mean_absolute_difference_in_changes_between_members_as_percent_of_their_mean_size": 22.8}, "r²SCAN-D4 against ωB97M-V": {"on_each_member's_sign": {"agree": 3, "disagree": 0}, "on_each_pair's_order": {"agree": 3, "disagree": 0}, "mean_difference": -0.0167, "mean_absolute_difference_as_percent_of_the_mean_size": 32.7, "mean_absolute_difference_in_changes_between_members_as_percent_of_their_mean_size": 34.2}, "B2GP-PLYP-D3(BJ) against ωB97M-V": {"on_each_member's_sign": {"agree": 3, "disagree": 0}, "on_each_pair's_order": {"agree": 3, "disagree": 0}, "mean_difference": -0.0833, "mean_absolute_difference_as_percent_of_the_mean_size": 14.3, "mean_absolute_difference_in_changes_between_members_as_percent_of_their_mean_size": 9.8}, "CCSD(T) against ωB97M-V": {"on_each_member's_sign": {"agree": 2, "disagree": 0}, "on_each_pair's_order": {"agree": 1, "disagree": 0}, "mean_difference": 0.05, "mean_absolute_difference_as_percent_of_the_mean_size": 6.6, "mean_absolute_difference_in_changes_between_members_as_percent_of_their_mean_size": 2.4}}}, {"quantity": "the peak of the total cross section for ionisation by electrons, in Å²", "methods_and_checks": ["The binary-encounter-Bethe (BEB) model, on PySCF's Hartree–Fock orbitals with its threshold moved to DFT's ionisation energy, or on G₀W₀'s levels from ωB97X-D3(BJ). Both have core potentials beyond Ne. On 1 measured peak cross section of a transition metal's compound, BEB on Hartree–Fock's levels is off by 0.30 Å² (2.0%), but that is too few to judge."], "members": [{"member": "MoO", "BEB on Hartree–Fock's levels": 6.78, "BEB on G₀W₀'s levels": 7.77}, {"member": "MoO(Me-amd)", "BEB on Hartree–Fock's levels": 19.3, "BEB on G₀W₀'s levels": 22.9}, {"member": "MoO(Me-amd)2", "BEB on Hartree–Fock's levels": 34.1, "BEB on G₀W₀'s levels": 40.2}], "agreement": {"BEB on G₀W₀'s levels against BEB on Hartree–Fock's levels": {"on_each_member's_sign": {"agree": 3, "disagree": 0}, "on_each_pair's_order": {"agree": 3, "disagree": 0}, "mean_difference": 3.56, "mean_absolute_difference_as_percent_of_the_mean_size": 17.8, "mean_absolute_difference_in_changes_between_members_as_percent_of_their_mean_size": 18.7}}}, {"quantity": "the mean static electronic polarisability, in Å³", "methods_and_checks": ["ωB97M-V without its VV10 term, in PySCF, with all electrons in x2c-TZVPPall and diffuse functions. The polarisability is the electronic part alone, from the dipole in small static fields. The check that follows covers only the members that are marked as within it. On 16 measured polarisabilities (of hydrides, halides, three metallocenes and OsO4), ωB97M-V is off by a mean of 0.31 Å³ (3.6%), which passes the limit of 6% that was set beforehand, as do its trends."], "members": [{"member": "MoO", "ωB97M-V": 10.3}, {"member": "MoO(Me-amd)", "ωB97M-V": 17.0}, {"member": "MoO(Me-amd)2", "ωB97M-V": 25.1}]}]}